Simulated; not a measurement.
{"formula": "C14H21NO4", "space_group": "P-1", "property": "Bader charges", "method": {"name": "r²SCAN+rVV10, with Bader's analysis of the density", "program": "our DFT code", "known_error": "In our tests on over 100 crystals, our DFT code's and VASP's mean charges of an element differed by 0.01 e in the median, and by about 0.3 e at most, in perchlorates, where our DFT code's match a calculation with all the electrons."}, "notes": ["Sites are numbered by element in the order of the structure's list, and are given only where an element's atoms differ by 0.05 e or more.", "A Bader charge is not an oxidation state: in a salt it's usually smaller, and in an alloy it also counts how the atoms share the space.", "Our own script averages the atoms' charges, and gives any maximum of the density on a bond between two like atoms of a non-metal or metalloid to those atoms.", "The remaining notes are on the crystal's structure and ground state.", "In a crystal of molecules, the gap in r²SCAN+rVV10 was typically 35 to 45% narrower than by G₀W₀ in our tests."], "structure": {"cell": {"a": 8.382, "b": 9.29, "c": 9.518, "alpha": 74.2, "beta": 69.21, "gamma": 83.54}, "sites": [["C", "2i", 0.018, 0.4174, 0.3338], ["C", "2i", 0.0162, 0.9409, 0.3182], ["C", "2i", 0.0775, 0.6702, 0.234], ["C", "2i", 0.0565, 0.2367, 0.792], ["C", "2i", 0.0892, 0.0972, 0.7524], ["C", "2i", 0.0953, 0.2994, 1.0026], ["C", "2i", 0.1523, 0.85, 0.3413], ["C", "2i", 0.1859, 0.7151, 0.2973], ["C", "2i", 0.2276, 0.0078, 0.7887], ["C", "2i", 0.4118, 0.6408, 0.8455], ["C", "2i", 0.4334, 0.6661, 0.3685], ["C", "2i", 0.4042, 0.1645, 0.3753], ["C", "2i", 0.4498, 0.8071, 0.7803], ["C", "2i", 0.4922, 0.8669, 0.8964], ["H", "2i", -0.0265, 0.3601, 0.0232], ["H", "2i", 0.011, 0.9562, 0.645], ["H", "2i", 0.0293, 0.3156, 0.2951], ["H", "2i", 0.0779, 0.4011, 0.4221], ["H", "2i", 0.0785, 0.1882, 0.0828], ["H", "2i", 0.1173, 0.5542, 0.6186], ["H", "2i", 0.1866, 0.3626, 0.0184], ["H", "2i", 0.2278, 0.8819, 0.3992], ["H", "2i", 0.2856, 0.0453, 0.8565], ["H", "2i", 0.3219, 0.618, 0.9642], ["H", "2i", 0.2862, 0.2123, 0.3568], ["H", "2i", 0.372, 0.6823, 0.4855], ["H", "2i", 0.3585, 0.6016, 0.7737], ["H", "2i", 0.386, 0.0449, 0.4294], ["H", "2i", 0.3837, 0.859, 1.0039], ["H", "2i", 0.4039, 0.2021, 0.075], ["H", "2i", 0.4285, 0.2169, 0.4551], ["H", "2i", 0.4928, 0.7703, 0.2899], ["H", "2i", 0.4636, 0.0181, 0.1506], ["H", "2i", 0.5303, 0.5787, 0.8456], ["H", "2i", 0.5314, 0.5787, 0.366], ["O", "2i", 0.1015, 0.5334, 0.2005], ["O", "2i", 0.1662, 0.2856, 0.8454], ["O", "2i", 0.2411, 0.8288, 0.6606], ["O", "2i", 0.3141, 0.6184, 0.315], ["N", "2i", 0.2935, 0.8857, 0.7448]], "relaxed_in": "r²SCAN+rVV10", "starting_structure": "a measured one from the Crystallography Open Database"}, "values": {"mean_charges_e": {"C": 0.26, "H": 0.05, "O": -1.02, "N": -0.57}, "charges_of_unlike_sites_e": {"C1": 0.45, "C2": -0.03, "C3": 0.57, "C4": 0.56, "C5": 0.01, "C6": 0.43, "C7": -0.04, "C8": 0.54, "C9": 0.53, "C10": -0.03, "C11": 0.44, "C12": -0.02, "C13": 0.3, "C14": -0.03, "H1": 0.07, "H2": 0.1, "H3": 0.05, "H4": 0.04, "H5": 0.04, "H6": 0.04, "H7": 0.05, "H8": 0.09, "H9": 0.1, "H10": 0.03, "H11": 0.02, "H12": 0.07, "H13": 0.03, "H14": 0.03, "H15": 0.02, "H16": 0.03, "H17": 0.02, "H18": 0.03, "H19": 0.01, "H20": 0.04, "H21": 0.06, "O1": -1.16, "O2": -1.16, "O3": -0.63, "O4": -1.15}, "mean_basin_volumes_Å3": {"C": 9.2, "H": 6.4, "O": 13.9, "N": 9.2}}, "ground_state": {"method": "r²SCAN+rVV10", "program": "our DFT code", "energy_above_hull_meV_per_atom": 236, "magnetic_order": "none"}, "notes_on_the_results": {"notes": ["The remaining notes are on the crystal's structure and ground state.", "Its volume ends 9% smaller than in the measured structure from which it began. The calculation leaves out thermal and zero-point expansion."]}, "run_times": {"this_property": ["Our DFT code, r²SCAN+rVV10 single point with Bader charges (80 atoms, 64 k-points): 36 s on 16 vCPUs (AMD EPYC)."]}}